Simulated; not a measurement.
{"formula": "BaSeS2", "space_group": "C2/c", "property": "band gap under pressure", "method": {"name": "r²SCAN+rVV10, from cells of slightly less and more volume with the shape and atoms relaxed, at 0 K", "program": "dft", "known_error": "In our tests of r²SCAN on nine mostly stiff crystals without moments, the gap's dE/d ln V was on average 1.0 eV from the measured one and its dE/dP 7 meV per GPa, though a soft crystal's error per GPa can be many times that."}, "caution": "Some of these results are doubtful; see the notes after them.", "structure": {"cell": {"a": 6.628, "b": 9.557, "c": 7.097, "beta": 80.9}, "sites": [["Ba", "4e", 0, 0.1974, 0.25], ["Se", "4e", 0, 0.7988, 0.25], ["S", "8f", 0.2366, 0.0676, 0.5749]], "relaxed_in": "r²SCAN+rVV10", "starting_structure": "a calculated one from the Alexandria database"}, "values": {"gap_slope_with_pressure_meV_per_GPa": 6.4, "gap_slope_with_log_volume_eV": -0.09, "least_direct_gap_slope_with_log_volume_eV": -0.4, "hydrostatic_bulk_modulus_GPa": 14.0}, "ground_state": {"method": "r²SCAN+rVV10", "program": "dft", "energy_above_hull_meV_per_atom": 90, "band_gap_eV": 0.89, "magnetic_order": "none"}, "notes_on_the_results": {"notes": ["With 2% less and more volume (steps of 0.02 in ln V), and the shape and atoms relaxed, the pressure changes by +0.29 and −0.27 GPa, which is a bulk modulus of 14.0 GPa. Each 1% of volume changes a by 0.16%, b by 0.61% and c by 0.08%, and the angles too.", "The r²SCAN+rVV10 gap changes by +2 meV when squeezed and by −1 meV when stretched, so dE/d ln V is −0.09 eV and dE/dP is 6.4 meV per GPa.", "The least direct gap changes by +7 meV when squeezed and by −10 meV when stretched, so its dE/d ln V is −0.40 eV and its dE/dP is 28.9 meV per GPa.", "A slope of under 1 eV in the volume is within the method's error, so even its sign is unsure.", "The remaining notes are on the crystal's structure and ground state.", "The crystal's relaxation moved far from the starting structure.", "The crystal lies 90 meV per atom above another structure of this formula, one from OQMD in space group P-42_1m.", "At its size, the gap in r²SCAN+rVV10 is typically 20 to 40% too narrow, by our tests, and can be under half the real one."]}, "run_times": {"this_property": ["r²SCAN+rVV10 relaxation in a fixed cell, 9 runs (8 atoms, 192 k-points): from 7 s (3 steps) to 16 s (5 steps) on 16 vCPUs (AMD EPYC), summing to 1.7 min.", "r²SCAN+rVV10 single point with band energies, 3 runs (8 atoms, 120 k-points, bands at 52 k-points): 6 to 7 s each on 16 vCPUs (AMD EPYC), summing to 20 s.", "Together these used 33 vCPU-minutes."]}}